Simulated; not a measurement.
{"formula": "Pt3Al", "space_group": "Pm-3m", "property": "electric field gradients and quadrupole couplings", "method": {"name": "r²SCAN", "program": "dft", "known_error": "In our tests on 74 crystals, 83 quadrupole couplings of various elements lay typically 10% from the measured ones, and within 25% four times in five, though small ones can be far off."}, "notes": ["The gradients are for atoms at rest. Vzz is the tensor's principal value of largest size.", "Spin–orbit coupling is left out, which can move the gradients at and beside Pt. In our tests it moved some heavy elements' by next to nothing, and Bi's in Bi₂Se₃ by over half.", "The remaining notes are on the crystal's structure and ground state.", "A real form can lie above another if it is made at high pressure or temperature. DFT can also misrank two forms, as r²SCAN puts rutile above anatase, and hcp Co above bcc."], "caution": "The crystal's structure or ground state is in some doubt; see the notes after the results.", "values": {"sites": {"Pt": {"Vzz_1e21_V_per_m2": null}, "Al": {"Vzz_1e21_V_per_m2": 0.0}}}, "structure": {"cell": {"a": 3.889}, "sites": [["Pt", "3c", 0, 0.5, 0.5], ["Al", "1a", 0, 0, 0]], "relaxed_in": "r²SCAN", "starting_structure": "a calculated one from the Materials Project"}, "ground_state": {"method": "r²SCAN", "program": "dft", "energy_above_hull_meV_per_atom": 17, "magnetic_order": "none"}, "notes_on_the_results": {"notes": ["In 10²¹ V/m², Vzz comes out as −10.9 (asymmetry 0.00) at Pt. That isn't given as a value, since it's what is left of large parts that cancel, on which our codes have disagreed.", "The remaining notes are on the crystal's structure and ground state.", "The crystal lies 17 meV per atom above another structure of this formula, one from the Materials Project in space group P4/mbm."]}, "run_times": {"this_property": ["r²SCAN single point with electric field gradients, 2 runs (4 atoms): 5 s (6,912 k-points) and 9 s (16,000 k-points) on 4 vCPUs (AMD EPYC)."]}}